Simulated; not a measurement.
{"property": "hyperfine couplings of a paramagnetic defect, as ESR and ENDOR would see them", "host": "germanium", "formula": "Ge", "defect": "Bi on a site of Ge next to P on a site of Ge", "symbol": "Bi_Ge–P_Ge", "charge": 1, "spin_S": "1/2", "method": "Every coupling is calculated by DFT, and not measured, in the plane-wave PAW program VASP 6.6.1 (a patched build), with the tensors as in Szász, Hornos, Marsman and Gali (Phys. Rev. B 88, 075202). Each is under its method's name: the screened hybrid HSE06; DD-PBE0, an unscreened hybrid with a share of 1/ε∞ = 0.065 of exact exchange (with ε∞ from HSE06 in our DFT code); the meta-GGA r²SCAN; or the GGA PBEsol. With less exact exchange a trapped carrier tends to spread further. The cell has 216 sites, on the measured lattice (at 298 K, doi:10.1107/S0021889875010965), with one mean-value k-point, a cutoff of 400 eV and the PAW files Bi_d, Ge_GW and P_GW. The starting structure and the spin came from an earlier search over sites, shapes and spins, in r²SCAN and HSE06 in our DFT code. HSE06 relaxed it at that spin, aiming at forces under 0.05 eV/Å. Each method was then made self-consistent at that one structure and spin, from HSE06's orbitals. To show the one k-point's error, which is probably smaller in the hybrids, PBEsol was also run on a 2×2×2 Monkhorst–Pack mesh. It leaves out the frozen core's polarisation at Bi, Ge and P. No quadrupole coupling is given for Bi and Ge, as the field gradient there depends too much on the PAW file or on spin–orbit coupling. The calculation is scalar-relativistic, with no spin–orbit coupling, and so has no g shift and no orbital term. It has no vibrations either. Nuclear spins, moments and abundances are from EasySpin's table, after Stone (IAEA INDC(NDS)-0658 and 0650).", "lab_check": "For nuclei other than transition-metal guests' own, the method passed its check against 73 measured couplings of 45 centres: HSE06's median error in a coupling's size was 7%, with 65 within 30%. DD-PBE0's was 7%, r²SCAN's 10% and PBEsol's 19%. HSE06's median error in 16 measured quadrupole couplings' sizes was 8%, and 58 of 71 centres had the point group of their source's model. Signs weren't checked, and many of the measured values were read from abstracts or from others' tables. Another 8 measured centres have no finished calculation.", "known_error": "In tests in HSE06 on a few centres, the largest coupling of the atom with the most spin changed by up to 7% in a cell twice as large (5 centres, in SiC, AlN, Si₃N₄ and HfO₂), by up to 3% with a higher cutoff and finer grids (9 centres), and by under 1% when relaxed further (10). In the first two of those tests, weaker couplings changed by up to 11% and 6%. All of those were at the Γ point. For five more centres in smaller cells of InGaZnO₄, In₂O₃ and ZnO, three of them at a mean-value point, the higher cutoff and finer grids changed none by over 4%. In narrower gaps the spin reaches further, and the errors are larger: for Se⁺ in Si, in PBEsol, 512 sites on a mesh changed the nearest Si's coupling by about 20%, and a weaker one by over a factor of two. Each PAW file was tested on a few small radicals or free ions, against all-electron X2C in PySCF in the same functional, with the coupling's operator by our own code. Each isotope below has VASP's error in a for the worst test with s-like spin, and for the worst with pure p or d spin, whose a comes from polarisation alone, where there was such a test. Those errors are percentages of the all-electron HSE06 value, and a positive one lies on the side away from zero. With p or d spin, much of r²SCAN's and PBEsol's difference from HSE06 in a is this error in the core's treatment, so b and the atoms' spins compare the functionals more fairly. The field gradients weren't tested in that way. Quadrupole couplings of B, Zn, Ga, Ge and In may be somewhat off. Searching 61 defects again, with three times the random moves, found a lower state at 7 of their 183 stable charges (4%).", "definitions": "Couplings are for H = S·A·I, with the state's whole spin S, and include the sign of the isotope's magnetic moment. The isotropic part a is the contact term. The axial part b is half of the dipolar principal value of largest size, so an axial tensor has a + 2b along its axis and a − b across it. At g = 2, 28.0 MHz splits a line by 1 mT. Vzz is the electric field gradient's principal value of largest size, and η is |Vxx − Vyy|/|Vzz|. In the methods other than HSE06, b and Vzz are from the principal values whose axes lie nearest to HSE06's. An atom's spin is the net spin, in electrons, of all the space that is nearer to it than to any other atom, so a vacancy's is shared among its neighbours. The parts by angular momentum are those within its PAW sphere, which misses much of a diffuse orbital and can take in some of a neighbour's. Places are in Å from the defect's middle. They and the axes are in the Cartesian frame of the primitive cell below. A small v is a vacancy.", "notes": ["In the search this charge was never the lowest, at any Fermi level in the gap, so it would be seen only out of equilibrium, as after light or irradiation.", "In PBEsol on the mesh a level is partly filled, or a filled one lies above an empty one, so there the state isn't a gapped ground state at this spin."], "structure_in_HSE06": {"in_words": "One Bi lies on a 4-fold site of Ge, with 3 Ge at 2.70 Å and 1 P at 2.76 Å. One P lies 0.37 Å from a 4-fold site of Ge, with 3 Ge at 2.37 to 2.38 Å and 1 Bi at 2.76 Å. Those two atoms are 2.76 Å apart.", "atoms_as_element_x_y_z_spin": ["Bi 0.81 -0.79 0.79 0.13", "P -0.81 0.79 -0.79 0.24", "Ge -2.06 2.05 0.78 0.01", "Ge -2.06 -0.78 -2.05 0.01", "Ge 0.77 2.04 -2.04 0.01", "Ge 2.39 -2.40 -0.69 0.09", "Ge 2.39 0.69 2.40 0.09", "Ge -0.69 -2.38 2.38 0.07"]}, "spin_on_all_atoms_by_element": {"HSE06": {"Bi": 0.13, "Ge": 0.64, "P": 0.24}, "DD-PBE0": {"Bi": 0.11, "Ge": 0.7, "P": 0.19}, "r²SCAN": {"Bi": 0.11, "Ge": 0.66, "P": 0.23}, "PBEsol": {"Bi": 0.09, "Ge": 0.76, "P": 0.15}, "PBEsol on the mesh": {"Bi": 0.08, "Ge": 0.78, "P": 0.14}}, "isotopes": {"²⁰⁹Bi": {"I": "9/2", "γ/2π_MHz/T": 6.962, "Q_barn": -0.516, "natural_abundance_percent": 100.0, "tests_on_radicals": {"with s-like spin": {"all_electron_a_in_HSE06_MHz": 4787, "VASP's_error_percent": {"HSE06": 11, "r²SCAN": 16, "PBEsol": 15}}, "with pure p spin": {"all_electron_a_in_HSE06_MHz": -1416, "VASP's_error_percent": {"HSE06": 11, "r²SCAN": 11, "PBEsol": 9}}, "VASP's_error_in_b_in_HSE06_percent": 3}}, "³¹P": {"I": "1/2", "γ/2π_MHz/T": 17.251, "natural_abundance_percent": 100.0, "tests_on_radicals": {"with s-like spin": {"all_electron_a_in_HSE06_MHz": 1159, "VASP's_error_percent": {"HSE06": 2, "r²SCAN": -4, "PBEsol": 3}}, "with pure p spin": {"all_electron_a_in_HSE06_MHz": 131, "VASP's_error_percent": {"HSE06": 14, "r²SCAN": -21, "PBEsol": 31}}, "VASP's_error_in_b_in_HSE06_percent": -1}}, "⁷³Ge": {"I": "9/2", "γ/2π_MHz/T": -1.49, "Q_barn": -0.19, "natural_abundance_percent": 7.73, "tests_on_radicals": {"with s-like spin": {"all_electron_a_in_HSE06_MHz": -209, "VASP's_error_percent": {"HSE06": 1, "r²SCAN": -2, "PBEsol": 1}}, "with pure p spin": {"all_electron_a_in_HSE06_MHz": -60.2, "VASP's_error_percent": {"HSE06": -3, "r²SCAN": -14, "PBEsol": 0}}, "VASP's_error_in_b_in_HSE06_percent": 1}}}, "about_the_shells": "No symmetry was imposed on the runs. The approximate point group has those of the crystal's operations that keep the nearby atoms within 0.07 Å (0.2 Å in a flexible network, if its bonds match), and the main spins and their couplings within 15%, in HSE06 or on a mesh if one was run. Spins and tensors are averaged over it, since the supercell and its k-point often have less symmetry than the defect. Where they split like nuclei by more than that, the group found is too low. A shell is the nuclei of one element that lie about as far from the defect's middle and whose principal values match within about 5% of the largest, by symmetry or by chance. Its values are their mean, and its place, neighbours and axis are those of one of them. Only the defect's own atoms, those with the most spin and the most strongly coupled are given, and none that lies nearly as close to the defect's image in the next cell. The values are for one frozen structure, whose spin can be gathered on fewer atoms than ESR finds. A real centre that hops or tunnels between like distortions shows their average, and one on another of the host's sites may differ.", "shells": [{"nucleus": "²⁰⁹Bi", "count": 1, "role": "the defect's own", "place_Å": "0.81 -0.79 0.79", "from_the_nearest_atom_with_the_most_spin_Å": 2.76, "neighbours": "3 Ge at 2.70 Å and 1 P at 2.76 Å", "spin_on_each_atom": {"HSE06": 0.126, "DD-PBE0": 0.108, "r²SCAN": 0.108, "PBEsol": 0.091, "PBEsol on the mesh": 0.08}, "spin_in_its_sphere_in_HSE06": {"s": 0.063, "p": 0.031, "d": 0.003}, "isotropic_a_MHz": {"HSE06": 7417, "DD-PBE0": 5902, "r²SCAN": 7214, "PBEsol": 4647, "PBEsol on the mesh": 4637}, "axial_b_MHz": {"HSE06": 99.4, "DD-PBE0": 79.8, "r²SCAN": 91.8, "PBEsol": 63.5, "PBEsol on the mesh": 52.9}, "principal_values_in_HSE06_MHz": [7616, 7327, 7309], "axis_of_b_in_HSE06": "-0.46 0.63 -0.63"}, {"nucleus": "³¹P", "count": 1, "role": "the defect's own and the one with the most spin in HSE06", "place_Å": "-0.81 0.79 -0.79", "neighbours": "3 Ge at 2.37 to 2.38 Å and 1 Bi at 2.76 Å", "spin_on_each_atom": {"HSE06": 0.24, "DD-PBE0": 0.188, "r²SCAN": 0.231, "PBEsol": 0.147, "PBEsol on the mesh": 0.143}, "spin_in_its_sphere_in_HSE06": {"s": 0.025, "p": 0.125, "d": 0.002}, "isotropic_a_MHz": {"HSE06": 494, "DD-PBE0": 393, "r²SCAN": 494, "PBEsol": 344, "PBEsol on the mesh": 272}, "axial_b_MHz": {"HSE06": 78.8, "DD-PBE0": 61.1, "r²SCAN": 74.7, "PBEsol": 46.8, "PBEsol on the mesh": 45.8}, "principal_values_in_HSE06_MHz": [652, 416, 415], "axis_of_b_in_HSE06": "-0.52 0.60 -0.60"}, {"nucleus": "⁷³Ge", "count": 2, "place_Å": "2.39 0.69 2.40", "from_the_nearest_atom_with_the_most_spin_Å": 4.52, "neighbours": "3 Ge at 2.42 to 2.44 Å and 1 Bi at 2.70 Å", "spin_on_each_atom": {"HSE06": 0.094, "DD-PBE0": 0.08, "r²SCAN": 0.094, "PBEsol": 0.065, "PBEsol on the mesh": 0.06}, "spin_in_its_sphere_in_HSE06": {"s": 0.006, "p": 0.043, "d": 0.001}, "isotropic_a_MHz": {"HSE06": -16.9, "DD-PBE0": -15.8, "r²SCAN": -18.4, "PBEsol": -14.9, "PBEsol on the mesh": -11.5}, "axial_b_MHz": {"HSE06": -4.56, "DD-PBE0": -3.83, "r²SCAN": -4.64, "PBEsol": -3.07, "PBEsol on the mesh": -2.86}, "principal_values_in_HSE06_MHz": [-26.0, -12.6, -12.1], "axis_of_b_in_HSE06": "0.61 0.57 0.55"}, {"nucleus": "⁷³Ge", "count": 2, "place_Å": "5.10 0.58 5.11", "from_the_nearest_atom_with_the_most_spin_Å": 8.35, "neighbours": "4 Ge at 2.44 to 2.45 Å", "spin_on_each_atom": {"HSE06": 0.019, "DD-PBE0": 0.018, "r²SCAN": 0.019, "PBEsol": 0.017, "PBEsol on the mesh": 0.013}, "spin_in_its_sphere_in_HSE06": {"s": 0.004, "p": 0.006, "d": 0.001}, "isotropic_a_MHz": {"HSE06": -16.0, "DD-PBE0": -17.1, "r²SCAN": -16.9, "PBEsol": -17.1, "PBEsol on the mesh": -11.5}, "axial_b_MHz": {"HSE06": -0.74, "DD-PBE0": -0.63, "r²SCAN": -0.76, "PBEsol": -0.53, "PBEsol on the mesh": -0.4}, "principal_values_in_HSE06_MHz": [-17.5, -15.4, -15.1], "axis_of_b_in_HSE06": "0.55 0.75 0.37"}, {"nucleus": "⁷³Ge", "count": 2, "place_Å": "-4.85 -0.83 -4.85", "from_the_nearest_atom_with_the_most_spin_Å": 5.95, "neighbours": "4 Ge at 2.44 to 2.45 Å", "spin_on_each_atom": {"HSE06": 0.011, "DD-PBE0": 0.011, "r²SCAN": 0.011, "PBEsol": 0.011, "PBEsol on the mesh": 0.009}, "spin_in_its_sphere_in_HSE06": {"s": 0.003, "p": 0.003}, "isotropic_a_MHz": {"HSE06": -12.3, "DD-PBE0": -14.5, "r²SCAN": -13.6, "PBEsol": -15.4, "PBEsol on the mesh": -11.0}, "axial_b_MHz": {"HSE06": -0.38, "DD-PBE0": -0.34, "r²SCAN": -0.4, "PBEsol": -0.3, "PBEsol on the mesh": -0.2}, "principal_values_in_HSE06_MHz": [-13.0, -12.0, -11.8], "axis_of_b_in_HSE06": "0.53 0.79 0.29"}, {"nucleus": "⁷³Ge", "count": 2, "place_Å": "6.50 -0.84 6.51", "from_the_nearest_atom_with_the_most_spin_Å": 10.46, "neighbours": "4 Ge at 2.44 to 2.45 Å", "spin_on_each_atom": {"HSE06": 0.011, "DD-PBE0": 0.011, "r²SCAN": 0.012, "PBEsol": 0.011, "PBEsol on the mesh": 0.009}, "spin_in_its_sphere_in_HSE06": {"s": 0.003, "p": 0.003}, "isotropic_a_MHz": {"HSE06": -9.97, "DD-PBE0": -12.0, "r²SCAN": -11.3, "PBEsol": -12.8, "PBEsol on the mesh": -9.92}, "axial_b_MHz": {"HSE06": -0.39, "DD-PBE0": -0.36, "r²SCAN": -0.43, "PBEsol": -0.33, "PBEsol on the mesh": -0.24}, "principal_values_in_HSE06_MHz": [-10.7, -9.69, -9.47], "axis_of_b_in_HSE06": "-0.31 0.78 -0.55"}, {"nucleus": "⁷³Ge", "count": 1, "caution": "Some of these results are doubtful; see the notes after them.", "place_Å": "-0.69 -2.38 2.38", "from_the_nearest_atom_with_the_most_spin_Å": 4.48, "neighbours": "3 Ge at 2.43 Å and 1 Bi at 2.70 Å", "spin_on_each_atom": {"HSE06": 0.069, "DD-PBE0": 0.057, "r²SCAN": 0.068, "PBEsol": 0.045, "PBEsol on the mesh": 0.052}, "spin_in_its_sphere_in_HSE06": {"s": 0.002, "p": 0.032, "d": 0.001}, "isotropic_a_MHz": {"HSE06": -3.72, "DD-PBE0": -0.79, "r²SCAN": -3.44, "PBEsol": -0.58, "PBEsol on the mesh": -9.61}, "axial_b_MHz": {"HSE06": -3.42, "DD-PBE0": -2.85, "r²SCAN": -3.45, "PBEsol": -2.24, "PBEsol on the mesh": -2.43}, "principal_values_in_HSE06_MHz": [-10.6, -0.41, -0.18], "axis_of_b_in_HSE06": "0.52 0.60 -0.60", "notes_on_the_results": {"caution": ["Between the one k-point and the mesh, PBEsol differs by over a third in this shell's largest hyperfine coupling, so every method is rough there."]}}, {"nucleus": "⁷³Ge", "count": 2, "caution": "Some of these results are doubtful; see the notes after them.", "place_Å": "-3.46 0.62 -3.46", "from_the_nearest_atom_with_the_most_spin_Å": 3.76, "neighbours": "4 Ge at 2.43 to 2.44 Å", "spin_on_each_atom": {"HSE06": 0.012, "DD-PBE0": 0.012, "r²SCAN": 0.011, "PBEsol": 0.012, "PBEsol on the mesh": 0.008}, "spin_in_its_sphere_in_HSE06": {"s": 0.003, "p": 0.001, "d": 0.001}, "isotropic_a_MHz": {"HSE06": -9.97, "DD-PBE0": -11.5, "r²SCAN": -11.0, "PBEsol": -11.9, "PBEsol on the mesh": -7.64}, "axial_b_MHz": {"HSE06": -0.27, "DD-PBE0": -0.25, "r²SCAN": -0.3, "PBEsol": -0.22, "PBEsol on the mesh": -0.1}, "principal_values_in_HSE06_MHz": [-10.5, -9.88, -9.52], "axis_of_b_in_HSE06": "-0.20 0.87 -0.44", "notes_on_the_results": {"caution": ["Between the one k-point and the mesh, PBEsol differs by over a third in this shell's largest hyperfine coupling, so every method is rough there."]}}], "agreement_between_methods": {"about": "Each is against HSE06. The overlap is 1 − Σ|s − s′|/Σ(|s| + |s′|) over all atoms, and is 1 where their spins are the same. The counts and the mean are over the shells above that have a principal value of 5 MHz or more in HSE06, and the mean is of the changes' sizes, in the principal value whose axis lies nearest to that of HSE06's largest.", "DD-PBE0": {"overlap_of_the_atoms'_spins": 0.88, "shells_with_the_same_sign_of_a": "8 of 8", "same_strongest_shell": true, "mean_change_in_the_largest_principal_value_percent": 18}, "r²SCAN": {"overlap_of_the_atoms'_spins": 0.95, "shells_with_the_same_sign_of_a": "8 of 8", "same_strongest_shell": true, "mean_change_in_the_largest_principal_value_percent": 6}, "PBEsol": {"overlap_of_the_atoms'_spins": 0.77, "shells_with_the_same_sign_of_a": "8 of 8", "same_strongest_shell": true, "mean_change_in_the_largest_principal_value_percent": 26}}, "host_crystal": {"space_group": "Fd-3m", "primitive_cell_Å": ["0.0000 2.8289 -2.8289", "-2.8285 -2.8288 0.0000", "0.0000 2.8289 2.8289"], "supercell_matrix": [[3, 6, 3], [3, 0, 3], [3, 0, -3]], "nearest_image_Å": 17}, "run_times": ["a rough start in PBEsol or PBEsol+U, an HSE06 relaxation, and the couplings in HSE06 and then in the three other methods, and in PBEsol on a mesh, in VASP (216 atoms): 14,545 s on 32 vCPUs (AMD EPYC)."]}